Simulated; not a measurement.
{"formula": "Rb2TaCl6", "space_group": "I4/mmm", "property": "refractive index and optical absorption", "method": {"name": "r²SCAN+rVV10 by independent particles, moved to HSE06's gap, without excitons, local fields, phonons or spin–orbit coupling", "program": "dft", "known_error": "We have no test on magnets, and in our tests on 54 other crystals with direct gaps over 1.2 eV, it missed the refractive index measured below the gap by 3% on average."}, "notes": ["Spin–orbit coupling, which is left out, may change the gap and this spectrum.", "The onsets share the error of HSE06's gap. In our one test on a magnet of a 4d or 5d metal HSE06's gap was about 2 eV wider than the measured one, and in 44 magnetic insulators of 3d metals it missed by 0.7 eV on average.", "The remaining notes are on the crystal's structure and ground state.", "Without a U, the gap in r²SCAN+rVV10 of a compound with moments on an open d shell can be several times too narrow.", "The magnetic orders were compared without spin–orbit coupling, which is strong on Ta, and can change which is lowest.", "r²SCAN+rVV10 can choose the wrong magnetic order, or give one to a crystal that really has none."], "caution": "Some of these results are doubtful; see the notes after them.", "structure": {"cell": {"a": 7.221, "c": 9.463}, "sites": [["Rb", "4d", 0, 0.5, 0.25], ["Ta", "2a", 0, 0, 0], ["Cl", "4e", 0, 0, 0.2505], ["Cl", "8h", 0.2383, 0.2383, 0]], "relaxed_in": "r²SCAN+rVV10", "starting_structure": "a guess, made by putting other elements into another crystal's structure, and relaxing or resizing it with learned potentials"}, "values": {"refractive_index_at_long_wavelengths": 1.82, "electronic_permittivity": 3.32, "refractive_index_at_589_nm": 1.85, "refractive_index_at_589_nm_by_polarisation": {"across c": 1.85, "along c": 1.86}, "birefringence_at_long_wavelengths": 0.028, "birefringence_at_589_nm": 0.015, "abbe_number": null, "onset_of_direct_absorption_at_1_per_μm_eV": 1.62, "onset_above_band_gap_eV": 0.25, "onset_of_direct_absorption_at_10_per_μm_eV": 2.73, "direct_absorption_at_589_nm_per_μm": 0.29, "efficiency_of_an_ideal_solar_cell_0.5_μm_thick_by_direct_absorption_percent": 6.8}, "ground_state": {"method": "r²SCAN+rVV10", "program": "dft", "energy_above_hull_meV_per_atom": 0, "magnetic_order": "antiferromagnetic"}, "notes_on_the_results": {"notes": ["Every transition is moved up by 0.98 eV, which makes the least direct gap 1.37 eV, as in HSE06. That is also its band gap.", "The transition across r²SCAN+rVV10's least direct gap is forbidden or nearly so: its Kane energy 2|p|²/m is under 0.01 eV. No transition at that point up to 3.0 eV higher has a mean Kane energy of 1 eV.", "Some polarisation reaches 1 per μm at 1.55 eV, and each has done so by 2.70 eV. But they don't all reach it at once until 4.75 eV. By axis, it is first reached at 1.62 eV across c and 1.55 eV along c.", "Up to 8 eV, the mean ε₂, smoothed by 0.1 eV, has peaks of 0.16 at 1.6 eV, 0.71 at 2.8 eV, 3.2 at 5.4 eV and 2.1 at 6.1 eV.", "Light of 589 nm lies above the direct gap, so the index there is the real part of a complex one, which we haven't tested and which can change fast with the wavelength. The mean index rises by 0.0856 from 656 to 486 nm, for an Abbe number of 10.0, which doesn't count, since the crystal absorbs at or near those wavelengths.", "Sunlight (AM1.5G) offers 34.1 mA/cm² above the band gap of 1.37 eV, of which a film 500 nm thick on a mirror, with no reflection at its front, absorbs 7.2. With only the radiative loss of a perfect absorber with that gap, a film's efficiency would be 6.8%. That is as uncertain as the absorption near the edge.", "The shift exceeds the gap that it corrects, so the strength of the absorption near the edge is uncertain. Where that absorption is strong, the index is uncertain too, even at long wavelengths. In a magnet one shift for all transitions is crude, and those within an ion's own shell, which colour many such crystals, are missing.", "The order of its spins splits polarisations that the given structure makes alike, so the spread of the onsets is unsure, and the birefringence may owe something to that order."]}, "run_times": {"this_property": ["HSE06 single point with band energies (18 atoms, 16 k-points, bands at 4 k-points, spin-polarised): 49 s on 16 vCPUs (Intel Xeon).", "r²SCAN+rVV10 single point with independent-particle optics (18 atoms, 72 k-points, 36-point k-mesh for the optics, 171 bands, k·p interpolation between the k-points, spin-polarised): 85 s on 16 vCPUs (Intel Xeon).", "r²SCAN+rVV10 single point with independent-particle optics (18 atoms, 72 k-points, 1 k-point for the optics, 34 empty bands, spin-polarised): 30 s on 16 vCPUs (Intel Xeon).", "Together these used 44 vCPU-minutes."]}}